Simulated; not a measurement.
{"formula": "K2P3", "space_group": "Fddd", "property": "core-level binding energy in X-ray photoemission", "of": {"line": "K 2p3/2"}, "method": {"name": "HSE06 without the valence electrons' spin–orbit coupling, with a core electron taken out of one atom in a supercell of 60 atoms, and the valence electrons relaxed (ΔSCF)", "program": "dft", "known_error": "In our tests without moments, this calculation in HSE06 missed 25 measured lines of B to Ti by 0.45 eV on average, mostly on the low side."}, "notes": ["The hole leaves the supercell charged. The DFT code adds 0.38 eV for its periodic images, with the electrons' permittivity of 3.6 to 5.2 that it gives in r²SCAN.", "Counted from the valence band's top, an energy tells as much of that top as of the atom's charge, and a spectrum that is counted from the Fermi level would lie higher.", "The sites of K are numbered as the structure lists them, and a value without a site is the mean over its atoms.", "The energies are the calculation's own, with no measured line to set their scale. In the supercell, the DFT code's search for a lower state of the electrons was off. Satellites, vibrations and surfaces are left out.", "The remaining notes are on the crystal's structure and ground state.", "The gap in r²SCAN+rVV10 is typically 20 to 30% too narrow, by our tests."], "values": {"binding_energy_from_the_valence_band_top_eV": 292.29, "binding_energy_from_the_valence_band_top_by_site_eV": {"K1": 292.52, "K2": 292.06}, "counted_from": "the valence band's top"}, "structure": {"origin_choice": 2, "cell": {"a": 8.242, "b": 14.646, "c": 18.573}, "sites": [["K", "16g", 0.125, 0.125, 0.2508], ["K", "16g", 0.125, 0.125, 0.4891], ["P", "16f", 0.125, 0.4782, 0.125], ["P", "32h", 0.1021, 0.3014, 0.8769]], "relaxed_in": "r²SCAN+rVV10", "starting_structure": "a calculated one from the Materials Project"}, "ground_state": {"method": "r²SCAN+rVV10", "program": "dft", "energy_above_hull_meV_per_atom": 0, "magnetic_order": "none"}, "notes_on_the_results": {"notes": ["The same calculation in plain r²SCAN gives a mean of 295.11 eV. Part of that difference is the core's own, and alike in all of the element's crystals."]}, "run_times": {"this_property": ["HSE06 single point (20 atoms, 3×3×3 k-mesh): 29 s on 16 vCPUs (Intel Xeon).", "r²SCAN DFPT permittivity and Born charges with their ground state (20 atoms, 32 k-points, further k-points of its own for the field's response): 29 s on 16 vCPUs (Intel Xeon).", "pydefect, image-charge correction: 2 s on 4 vCPUs (AMD EPYC).", "HSE06 ΔSCF core-level binding energy from a ground state and a spin-polarised core-hole run, 2 runs (60 atoms, 9 k-points): 29 to 31 min each on 32 vCPUs (Intel Xeon).", "r²SCAN+rVV10 single point (20 atoms, 3×3×3 k-mesh): 17 s on 4 vCPUs (Intel Xeon).", "r²SCAN single point (20 atoms, 3×3×3 k-mesh): 14 s on 4 vCPUs (Intel Xeon).", "r²SCAN ΔSCF core-level binding energy from a ground state and a spin-polarised core-hole run, 2 runs (60 atoms, 9 k-points): 92 s to 2.2 min each on 16 vCPUs (Intel Xeon).", "Together these used 33 vCPU-hours."]}}